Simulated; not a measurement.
{"formula": "Pb2ZrTiO6", "space_group": "R3m", "property": "a dopant's or impurity's charge states, levels and formation energy", "of": {"defect": "Be on Ti's site"}, "series": ["Guests on Ti's site in Pb2ZrTiO6 (R3m)", "Be on Ti's site in different crystals"], "results": {"r²SCAN": {"method": {"name": "r²SCAN supercell at one k-point, searched from several starting structures in PBEsol, corrected for its size, and set against HSE06's band edges, with the energies of the states that are stable or nearly so from a larger supercell of 130 atoms", "program": "VASP 6.6.1 for the supercells and the alignment of the band edges, and our DFT code for the host's permittivities, gap in HSE06 and competing phases, with our own scripts for the search, the relaxations and the size correction", "known_error": "As it's run here, against 16 measured levels of s and p elements on a site (12 in Si or Ge), this method was 0.09 eV off on average, or 7% of the gap (34% at worst), where guessing mid-gap is 31% off. That passed our mark. It gave no value for 2 more. The tests of the method as it's run here weren't blind: the calculation, and our rules for which values count, were refined after results on those cases had been seen, though nothing was fitted to them. Localised holes have come out as much as 0.8 eV too deep, which for Zn in Ga₂O₃ was 108% of the measured depth. Formation energies were checked only for 8 interstitial 3d metals in Si, and were 0.43 eV (16%) from measured ones on average, and mostly too low.", "formation_energies": "They are VASP's, all raised by 0.06 eV, which is our DFT code's difference from it on single points at a charge of −2, each with its own elements. That is because VASP's PAW files here are lighter."}, "values": {"host_band_gap_in_HSE06_eV": 3.88, "stable_charges": null, "transition_levels": [{"charges": "0/-1", "above_valence_band_eV": null, "below_conduction_band_eV": null}, {"charges": "-1/-2", "above_valence_band_eV": null, "below_conduction_band_eV": null}], "formation_energy_with_fermi_level_at_valence_band_top_eV": {"0": null, "-1": null, "-2": 4.71}, "formation_energy_with_fermi_level_in_mid_gap_eV": 0.83, "growth_for_these_energies": {"favours_the_defect": "most", "chemical_potentials_from_elements_at_0_K_eV": {"Be": -4.85, "Ti": -8.05}, "in_equilibrium_with": ["the phases into which the crystal would decompose, in its place", "O₂ gas at 1000 K and 1 bar", "solid PbO from the Materials Project", "solid PbTiO₃ from the Materials Project", "solid BeO from the Materials Project"]}, "unpaired_electrons": {"-1": 1, "-2": 0}}, "bader_charges": {"method": "Bader's partition of r²SCAN's density in our DFT code, on VASP's structures and spins, in units of e. They are usually much smaller than formal charges.", "by_the_cell's_charge": {"−2": {"guest": 1.76, "atom_that_it_replaces": 2.35, "nearest_neighbours": [{"element": "O", "count": 3, "mean_charge": -1.49, "in_the_perfect_crystal": -1.29}]}}}, "second_code": {"method": "Our DFT code repeated the stable states in r²SCAN as single points on VASP's structures and spins, with its own PAW files and its own energies of the elements. It then searched each for a lower electronic state, with the spin free and the atoms held. The structures, the band edges, any change in a larger supercell and any hydrogen-like estimate are taken from the first calculation, so those aren't checked. For a localised carrier only the closed shell at its structure was repeated, since its energy is taken from that.", "formation_energy_from_the_elements_in_mid_gap": {"VASP_eV": 3.97, "dft_eV": 4.03, "difference_as_percent": 1.4}, "search_by_charge": {"−2": "It found no state more than 0.05 eV lower."}}}, "HSE06": {"method": {"name": "HSE06 supercell at one k-point, with the atoms relaxed from where r²SCAN left them after a search in PBEsol, and also from where the other hybrid did, and corrected for its size, with r²SCAN's changes of energy in a larger supercell of 130 atoms", "program": "Our DFT code, after the semilocal runs in VASP 6.6.1, with our own scripts for the search, the relaxations and the size correction", "known_error": "As it's run here, against 18 measured levels of s and p elements on a site (13 in Si or Ge), this method was 0.08 eV off on average, or 9% of the gap (36% at worst), and mostly too high, where guessing mid-gap is 32% off. That passed our mark. The tests of the method as it's run here weren't blind: the calculation, and our rules for which values count, were refined after results on those cases had been seen, though nothing was fitted to them. It usually binds a localised hole less deeply than the study in r²SCAN does."}, "values": {"host_band_gap_eV": 3.92, "stable_charges": [0, -2], "further_charges_may_be_stable": true, "transition_levels": [{"charges": "0/-2", "above_valence_band_eV": 0.51, "below_conduction_band_eV": 3.41}]}}, "DD-RSH-CAM": {"method": {"name": "DD-RSH-CAM supercell at one k-point, with the atoms relaxed from where r²SCAN left them after a search in PBEsol, and corrected for its size, with r²SCAN's changes of energy in a larger supercell of 130 atoms", "program": "Our DFT code, after the semilocal runs in VASP 6.6.1, with our own scripts for the search, the relaxations and the size correction", "known_error": "As it's run here, against 16 measured levels of s and p elements on a site (13 in Si or Ge), this method was 0.10 eV off on average, or 10% of the gap (42% at worst), and mostly too high, where guessing mid-gap is 31% off. That passed our mark. It gave no value for 2 more. The tests of the method as it's run here weren't blind: the calculation, and our rules for which values count, were refined after results on those cases had been seen, though nothing was fitted to them. Localised holes have come out over 1 eV too deep, which for Li in MgO is over 150% of the measured depth."}, "values": {"host_band_gap_eV": 4.42, "stable_charges": [0, -2], "further_charges_may_be_stable": true, "transition_levels": [{"charges": "0/-2", "above_valence_band_eV": 0.8, "below_conduction_band_eV": 3.61}]}}}, "formation_energy_from_the_elements_in_mid_gap": {"about": "The guest comes from its element at 0 K, and any atom that it replaces returns to its own, so no compound limits their chemical potentials. The Fermi level is in the middle of HSE06's gap, and each method has its own lowest charge there. The elements have r²SCAN's structures and magnetic orders in each method, but for weak moments and moves worth under 0.05 eV, and any change that r²SCAN found in a larger supercell is added in each. Unless it's noted otherwise, the r²SCAN and rev-vdW-DF2 values are VASP's, shifted by our DFT code's difference from it on single points in r²SCAN. The HSE06 value comes from the same code and supercells as its levels, with no dispersion forces. The rev-vdW-DF2 value comes from single points in VASP on r²SCAN's structures and spins, at each charge within 0.5 eV of the lowest in r²SCAN. HSE06's and rev-vdW-DF2's formation energies haven't been checked against measurements. HSE06's value rests on elemental Ti, and a hybrid is poorly suited to a metal with partly filled d bands.", "r²SCAN": {"program": "VASP, shifted towards our DFT code", "charge": -2, "energy_eV": 4.03}, "HSE06": {"program": "our DFT code", "charge": -2, "energy_eV": 3.98, "by_charge_with_fermi_level_at_valence_band_top_eV": {"0": 6.88, "−2": 7.9}}, "rev-vdW-DF2": {"program": "VASP, shifted towards our DFT code", "charge": -2, "energy_eV": 3.66}, "agreement": {"on_the_sign": "they agree", "spread_eV": 0.37, "spread_as_percent_of_the_mean_size": 10}}, "explaining_quantities": {"about": "These are for the first supercell, and the charges that came out stable, except those whose energy is only an estimate. Each functional relaxes from the last one's structure, and stops once it's predicted to gain under 8 meV more (16 in r²SCAN, after its first step), so distances may be a few hundredths of an Å off its own minimum, or still the last one's. One k-point can split bonds that should be equal, by as much as 6% for a soft centre in a narrow gap, and so a splitting of that size doesn't show a real distortion. A guest's move off its site may be false too. Orbitals are Kohn–Sham ones at the supercell's one k-point, which misses the band edges, and count from that functional's own valence-band top with no correction for the cell's charge, so they aren't transition levels. The nearest atoms needn't all be bonded.", "host_band_edges_on_r²SCAN's_structure_with_the_mean_potentials_aligned": {"r²SCAN": {"valence_band_top_eV": 0.0, "conduction_band_bottom_eV": 2.99}, "HSE06": {"valence_band_top_eV": -0.43, "conduction_band_bottom_eV": 3.45}}, "host_static_permittivity_in_r²SCAN_principal_values": [30.0, 177.4, 177.4], "r²SCAN": {"moments_and_shares": "within VASP's atomic spheres", "nearest_atoms_of_the_replaced_atom_Å": {"O": [1.9, 1.9, 1.9, 2.07, 2.07, 2.07]}, "by_charge": {"-1": {"is_settled": false, "nearest_atoms_Å": {"O": [1.58, 1.58, 2.78, 2.82, 2.83]}, "guest_off_its_site_Å": 0.84, "largest_move_of_a_host_atom_Å": 0.66, "percent_of_the_trapped_carrier_on_the_guest": 0}, "-2": {"is_settled": false, "nearest_atoms_Å": {"O": [1.58, 1.58, 1.58, 2.79, 2.81, 2.82]}, "guest_off_its_site_Å": 0.82, "largest_move_of_a_host_atom_Å": 0.52, "the_cell's_moment_μB": 0, "highest_filled_orbital": {"eV": -0.19, "percent_on_the_guest": 0}, "lowest_empty_orbital": {"eV": 3.16, "percent_on_the_guest": 0}}}}, "HSE06": {"moments_and_shares": "Hirshfeld's and Voronoi's, in our DFT code", "nearest_atoms_of_the_replaced_atom_Å": {"O": [1.88, 1.88, 1.89, 2.09, 2.09, 2.09]}, "by_charge": {"0": {"nearest_atoms_Å": {"O": [1.59, 2.86, 2.94], "Pb": [2.99]}, "guest_off_its_site_Å": 0.89, "largest_move_of_a_host_atom_Å": 0.97, "the_cell's_moment_μB": 0, "highest_filled_orbital": {"eV": -0.25, "percent_on_the_guest": 0}, "lowest_empty_orbital": {"eV": 2.21, "percent_on_the_guest": 0}}, "-2": {"nearest_atoms_Å": {"O": [1.58, 1.58, 2.86, 2.89, 2.89]}, "guest_off_its_site_Å": 0.85, "largest_move_of_a_host_atom_Å": 0.55, "the_cell's_moment_μB": 0, "highest_filled_orbital": {"eV": -0.23, "percent_on_the_guest": 0}, "lowest_empty_orbital": {"eV": 4.14, "percent_on_the_guest": 0}}}}, "DD-RSH-CAM": {"moments_and_shares": "Hirshfeld's and Voronoi's, in our DFT code", "nearest_atoms_of_the_replaced_atom_Å": {"O": [1.88, 1.88, 1.88, 2.09, 2.09, 2.1]}, "by_charge": {"0": {"nearest_atoms_Å": {"O": [1.55, 1.56, 1.58, 2.93], "Pb": [2.98, 2.99]}, "guest_off_its_site_Å": 0.95, "largest_move_of_a_host_atom_Å": 1.01, "the_cell's_moment_μB": 0, "highest_filled_orbital": {"eV": -0.3, "percent_on_the_guest": 0}, "lowest_empty_orbital": {"eV": 2.72, "percent_on_the_guest": 0}}, "-2": {"nearest_atoms_Å": {"O": [1.58, 2.92, 2.94, 2.95]}, "guest_off_its_site_Å": 0.9, "largest_move_of_a_host_atom_Å": 0.57, "the_cell's_moment_μB": 0, "highest_filled_orbital": {"eV": -0.22, "percent_on_the_guest": 0}, "lowest_empty_orbital": {"eV": 4.79, "percent_on_the_guest": 0}}}}}, "structure": {"host": {"relaxed_in": "r²SCAN", "relaxed_by": "our DFT code", "cell": {"a": 5.734, "c": 14.243}, "sites": [["Pb", "3a", 0, 0, 0], ["Pb", "3a", 0, 0, 0.4975], ["Zr", "3a", 0, 0, 0.7297], ["Ti", "3a", 0, 0, 0.2297], ["O", "9b", 0.1667, 0.8333, 0.2936], ["O", "9b", 0.1768, 0.8232, 0.7988]], "starting_structure": "a calculated one from the Materials Project"}, "defect_in_r²SCAN": {"supercell_vectors_Å": [[5.734, -6.621, -4.748], [-2.867, 8.276, -4.748], [5.734, 6.621, 4.748]], "the_16_nearest_atoms_from_the_guest_by_charge_Å": {"-1, not settled": [["O", 1.37, -0.74, 0.19], ["O", -1.34, -0.8, 0.23], ["O", -0.01, 1.56, 0.27], ["O", 0.0, -1.54, -2.32], ["O", 1.3, 1.11, -2.25], ["O", -1.47, 0.94, -2.23], ["Pb", -0.01, 0.2, 3.0], ["Pb", -0.11, 2.78, -1.6], ["Pb", -0.02, -3.17, 0.63], ["Pb", 2.76, 1.6, 0.6], ["Pb", -2.45, -1.3, -1.75], ["Pb", 2.48, -1.56, -1.73], ["Pb", -2.88, 1.77, 0.64], ["Zr", 2.82, -1.64, 1.57], ["Zr", -2.88, -1.56, 1.56], ["Zr", -0.01, 3.4, 1.58]], "-2, not settled": [["O", 0.01, 1.56, 0.25], ["O", 1.35, -0.8, 0.23], ["O", -1.35, -0.79, 0.24], ["O", 1.41, 0.83, -2.25], ["O", -1.43, 0.82, -2.27], ["O", -0.01, -1.65, -2.29], ["Pb", -0.01, 0.1, 3.04], ["Pb", 2.77, 1.58, 0.64], ["Pb", 0.0, -3.2, 0.66], ["Pb", -2.43, -1.35, -1.77], ["Pb", -0.01, 2.81, -1.73], ["Pb", 2.44, -1.43, -1.75], ["Pb", -2.81, 1.68, 0.67], ["Zr", -2.86, -1.64, 1.56], ["Zr", 2.85, -1.69, 1.57], ["Zr", -0.01, 3.34, 1.58]]}}}, "notes": {"on all the methods": ["Charges from 0 to −2 were calculated, in a supercell of 60 atoms whose images lie 10.0 Å apart. There, at one mean-value k-point, away from Γ, VASP relaxed 64 defect structures with PBEsol, and then, with r²SCAN, the best at each charge that the defect held. A relaxation stops, often at its first step in the second functional, once it is predicted to gain under 4 meV more in the first or 8 meV in the second (16 after its first step), and that gain is counted. One that runs out of steps may have up to 50 meV left. The size correction (after Kumagai and Oba) uses a static permittivity of 30 to 177 by axis. Of the structures in PBEsol, 36 began from random distortions, at charges of 0, −1 and −2, and one of these came to no usable end. Where PBEsol left other forms near the best there, the lowest few were relaxed in r²SCAN too. Last, at 0, twelve in PBEsol began with two of the host's O atoms joined. That stage, with its finds carried to nearby charges, lowered the first supercell's own state by 0.09 eV at 0.", "Only the nearest neighbours are listed, so longer bonds may be left out.", "Every value leaves out spin–orbit coupling, which in r²SCAN narrows the host's gap by 0.03 eV (1%).", "The host was relaxed with its symmetry kept. On a coarser k-mesh that both codes took, VASP's gap with the supercell's PAW files differs from our DFT code's in HSE06 by −0.056 eV (−1.4%), and in DD-RSH-CAM by +0.013 eV (+0.3%). The conduction-band bottom is set by our DFT code's gap, so depths below it from VASP's cells would change by as much against VASP's own.", "DD-RSH-CAM's share of exact exchange comes from the electronic permittivity in r²SCAN, and wasn't made self-consistent. Fitted to the screening in the random-phase approximation on r²SCAN's bands, its inverse range is 1.40 Å⁻¹.", "The search can still miss a lower structure. In 91 settled defects of a random sample, twelve further random starting structures at each charge that they held lowered the least energy at some Fermi level by over 0.1 eV in 11, in r²SCAN's first supercell. The median of those falls was 0.4 eV (17% of the gap), and the largest 1.9 eV. Counting unstable charges too, 27 of 424 states fell by over 0.1 eV. This record's values include no such further random structures.", "At a charge of 0, the stage with random starts replaced the search's earlier state, for a gain of under 0.5 eV. That earlier state didn't go on to any larger supercell or hybrid, where it could be the lower. ", "To scale any error here, 0.1 eV is 2.6% of this crystal's gap in HSE06. The tests and other runs of ours that the methods' notes cite mostly used earlier builds of the programs."], "on r²SCAN": ["Aligned by the mean electrostatic potential, HSE06's valence-band top lies 0.43 eV below r²SCAN's, and its conduction-band bottom 0.46 eV above r²SCAN's, whose gap is 2.99 eV with the supercell's settings. Unless it is said below, a deep level stays put while those edges move, so its depth changes by that edge's shift.", "With r²SCAN, VASP also relaxed the states that are stable or nearly so in a larger supercell, of 130 atoms whose images lie 12.8 Å apart, and corrected them likewise. That changed their energies by −0.04 eV at −1 with the hole trapped and −0.06 eV at −2. The results include those changes, while the structures and the relaxation that follows a capture are the first cell's. Any other charge takes the change of the nearest one that was repeated without a trapped carrier. Counting from the valence-band top, the first cell alone gave (0/−1) not settled; (−1/−2) at 0.31 eV. Not all of that is settled.", "It isn't known whether the defect can turn positive.", "At a charge of −2, it has 3 O at 1.58 Å, where Ti had 6 O at 1.89 to 2.09 Å (of which 3 O are now 2.79 to 2.82 Å away), and lies 0.8 Å off the site. At a charge of −1 the defect has the localised hole. 29% of its orbital is on one Pb, with 41% in all on three O nearby. The Pb's 3 bonds to O, of 2.34 to 2.51 Å, shorten by between 0.10 and 0.23 Å. At one O, the angle between its two bonds closes from 168° to 157°.", "These energies put the crystal 31 meV per atom above its competing phases of other formulas, so it is taken as level with them, which narrows the chemical potentials' range or fixes them.", "The following capture's numbers are only for information, and aren't settled, since the energy of one of its two charges isn't. At a charge of −1 the defect can capture an electron from the conduction-band bottom, which frees 3.60 eV. The atoms then move, by 5.0 amu^½ Å in mass-weighted distance, and give 0.92 eV to phonons, so the emission peaks at 2.67 eV. Of that relaxation, 0.30 eV is the correction for the cell's size, mostly for the ions' polarisation beyond it. The motion and its forces are only those within the cell. By the forces that set off that motion, the phonons' mean energy is 48 meV, and so the Huang–Rhys factor is 19. That makes the band 0.50 eV wide at half its height in the cold, and 0.58 eV at 300 K. The two states' parabolas cross 1.9 eV up, which is the classical barrier to capture without light. Any error in HSE06's gap passes into these energies.", "These further numbers aren't settled. A state at a charge of 0 isn't counted, since this method can't put a further, loosely held hole on the same footing as the trapped first one. If it is counted, then by r²SCAN's own states, at 0, −1 and −2, without the trapped one, (0/−2) lies 0.52 eV above the valence-band top, and the metastable (0/−1) lies 1.17 eV above the valence-band top. A carrier in a wide orbital is counted from its band edge there, and moves with it from r²SCAN to HSE06. The energy of so spread a hole depends on the cell. At its one k-point, the perfect crystal's highest filled level lies 0.29 eV below the valence-band top.", "The charge −1 may not be stable, since r²SCAN's own state with two holes binds each more deeply, so its energy and levels aren't settled.", "These numbers aren't settled, and are only for information. The charges that came out stable are 0, −1 and −2. With the Fermi level at the valence-band top, the formation energy came out at 4.43 eV or less at a charge of 0 and 4.43 eV at −1. A bound isn't a run's energy, but that of the next charge with a weakly bound carrier added. A localised carrier's energy is from an orbital of the distorted cell without it, and moves with its band edge from r²SCAN to HSE06. Counted from the valence-band top, the runs put the level (−1/−2) at 0.28 eV.", "O₂ is taken as no richer than at 1000 K and 1 bar, and all else is at 0 K. With the Fermi level less than 1.52 eV below the conduction-band bottom its energy is below zero, so it would form until it had pushed the Fermi level back.", "In GaN, two holes that spread as far over their neighbours as this one still came out about 0.2 eV too deep, or 6% of its gap, in the larger supercell. In such a compound of Pb and Ti, HSE06's gap may be too wide as well as too narrow, and the levels' depths err with it. The edges' error also passes into the formation energies of charged states, and of those with a shallow or localised carrier.", "The chemical potentials rest on energies at 0 K in r²SCAN, by our DFT code, of the elements, the host and any competing phases, each relaxed within its symmetry and searched for lower magnetic states in small cells. Those phases were picked from lists of known and predicted crystals by earlier calculations and learned potentials' estimates, so one may have been missed. Unmeasured cells that seem to be only the host with a little of the guest weren't counted."], "on HSE06": ["Our DFT code then relaxed the perfect cell and five of the defect's structures in HSE06, on the same lattice. The perfect cell's atoms moved by up to 0.04 Å, which gained 0.07 eV, and the defect's structures were given the same moves beforehand. The valence-band top and the gap of 3.92 eV are HSE06's by our DFT code for the crystal's own cell, whose atoms were relaxed likewise, but on a k-mesh and with its symmetry kept. That widened the gap by 0.04 eV.", "At each structure's end our DFT code searched for a lower electronic state, with the net spin free. The atoms were held in that search, so it can miss a state that is lower only once they have moved. For the states that count it found none more than 0.03 eV lower.", "At a charge of −1 the defect was also relaxed from the structure and spin that it has in DD-RSH-CAM, which gave no clearly lower state that it holds tightly.", "With r²SCAN, VASP also relaxed the states that are stable or nearly so in a larger supercell, of 130 atoms whose images lie 12.8 Å apart, and corrected them likewise. That changed their energies by −0.04 eV at −1 and −0.06 eV at −2. HSE06 wasn't run in that cell, and its energies at those charges are given the same changes. Any other charge takes the change of the nearest one that was repeated without a trapped carrier. Where its own hole is spread and not trapped, that state takes the change of the one without it.", "As the Fermi level rises through the gap, the defect's charge goes from 0 to −2. (0/−2) lies 0.51 eV above the valence-band top and 3.41 eV below the conduction-band bottom. It takes more than one electron at once (negative U), and there the charge −1 lies 0.43 eV higher. No positive state was found to be stable in the gap.", "Counting from the valence-band top, the study from r²SCAN's energies, in HSE06's gap of 3.88 eV on r²SCAN's structure, has (0/−1) not settled; (−1/−2) at 0.28 eV. That study's energy at a charge of −1 isn't plain r²SCAN's, whose self-interaction tends to spread a carrier. The trapped hole's energy is taken from its orbital, as calculated in the same structure without that carrier. Not all of that study's levels are settled.", "At a charge of −2, it has 3 O at 1.58 Å, where Ti had 6 O at 1.87 to 2.11 Å (of which 3 O are now 2.86 to 2.89 Å away), and lies 0.8 Å off the site.", "The defect's own relaxation in HSE06 gained 0.18 eV at 0, 0.03 eV at −1 and 0.03 eV at −2.", "The following capture's numbers are only for information, and aren't settled, since one of its two states isn't counted as stable. At a charge of 0 the defect can capture an electron from the conduction-band bottom, which frees 2.98 eV. The atoms then move, by 14.6 amu^½ Å in mass-weighted distance, and give 1.45 eV to phonons, so the emission peaks at 1.54 eV. Of that relaxation, 0.22 eV is the correction for the cell's size, mostly for the ions' polarisation beyond it. The motion and its forces are only those within the cell. By the forces that set off that motion, the phonons' mean energy is 55 meV, and so the Huang–Rhys factor is 26. That makes the band 0.67 eV wide at half its height in the cold, and 0.75 eV at 300 K. The two states' parabolas cross 0.41 eV up, which is the classical barrier to capture without light. Any error in HSE06's gap passes into these energies. This capture is at the level (0/−1), 0.93 eV above the valence-band top and 2.98 eV below the conduction-band bottom. That isn't among the levels above, since the state at a charge of −1 misses being stable by 0.43 eV where it comes nearest.", "No run was made at a positive charge, since the search stops where PBEsol shows no level of the defect's own for more holes, so such a state isn't ruled out.", "In such a compound of Pb and Ti, HSE06's gap may be too wide as well as too narrow, and the levels' depths err with it.", "This Be has no valence electron left to give once the defect's charge is −2, so at 0 the further holes are on the host's atoms."], "on DD-RSH-CAM": ["Our DFT code then relaxed the perfect cell and four of the defect's structures in DD-RSH-CAM, on the same lattice. The perfect cell's atoms moved by up to 0.06 Å, which gained 0.17 eV, and the defect's structures were given the same moves beforehand. The valence-band top and the gap of 4.42 eV are DD-RSH-CAM's by our DFT code for the crystal's own cell, whose atoms were relaxed likewise, but on a k-mesh and with its symmetry kept. That widened the gap by 0.05 eV. DD-RSH-CAM's share of exact exchange falls from 100% at short range to 16% at long range, which is the inverse of the crystal's electronic permittivity, and is half way between at 0.3 Å. Where a band edge is made of d levels whose shell isn't full, DD-RSH-CAM's gap can be far too wide: by 1 to 3 eV in the monoxides from MnO to NiO (Liu et al., 2020, J. Phys.: Condens. Matter 32, 015502). In our tests it is 0.7 eV too wide in TiO₂, whose shell is empty, and in LiCoO₂, whose cobalt has no moment, it is 6.5 eV where HSE06 gives 4.2.", "At each structure's end our DFT code searched for a lower electronic state, with the net spin free. The atoms were held in that search, so it can miss a state that is lower only once they have moved. For the states that count it found none more than 0.03 eV lower.", "With r²SCAN, VASP also relaxed the states that are stable or nearly so in a larger supercell, of 130 atoms whose images lie 12.8 Å apart, and corrected them likewise. That changed their energies by −0.04 eV at −1 and −0.06 eV at −2. DD-RSH-CAM wasn't run in that cell, and its energies at those charges are given the same changes. Any other charge takes the change of the nearest one that was repeated without a trapped carrier. Where its own hole is spread and not trapped, that state takes the change of the one without it.", "As the Fermi level rises through the gap, the defect's charge goes from 0 to −2. (0/−2) lies 0.80 eV above the valence-band top and 3.61 eV below the conduction-band bottom. It takes more than one electron at once (negative U), and there the charge −1 lies 0.43 eV higher. No positive state was found to be stable in the gap.", "Counting from the valence-band top, the study from r²SCAN's energies, in HSE06's gap of 3.9 eV, has (0/−1) not settled; (−1/−2) at 0.28 eV. That puts (−1/−2) 3.60 eV below HSE06's conduction-band bottom. That study's energy at a charge of −1 isn't plain r²SCAN's, whose self-interaction tends to spread a carrier. The trapped hole's energy is taken from its orbital, as calculated in the same structure without that carrier. Not all of that study's levels are settled.", "At a charge of 0, it has 3 O at 1.55 to 1.58 Å, where Ti had 6 O at 1.86 to 2.11 Å (of which 3 O are now 2.93 to 3.18 Å away), and lies 1.0 Å off the site, and one Pb atom has moved 1.0 Å towards the defect's site.", "The defect's own relaxation in DD-RSH-CAM gained 0.43 eV at 0, 0.25 eV at −1 and 0.08 eV at −2.", "The following capture's numbers are only for information, and aren't settled, since one of its two states isn't counted as stable. At a charge of 0 the defect can capture an electron from the conduction-band bottom, which frees 3.18 eV. The atoms then move, by 17.0 amu^½ Å in mass-weighted distance, and give 1.45 eV to phonons, so the emission peaks at 1.73 eV. Of that relaxation, 0.22 eV is the correction for the cell's size, mostly for the ions' polarisation beyond it. The motion and its forces are only those within the cell. By the forces that set off that motion, the phonons' mean energy is 57 meV, and so the Huang–Rhys factor is 25. That makes the band 0.68 eV wide at half its height in the cold, and 0.76 eV at 300 K. The two states' parabolas cross 0.51 eV up, which is the classical barrier to capture without light. Any error in DD-RSH-CAM's gap passes into these energies. This capture is at the level (0/−1), 1.24 eV above the valence-band top and 3.18 eV below the conduction-band bottom. That isn't among the levels above, since the state at a charge of −1 misses being stable by 0.43 eV where it comes nearest. In that state, with one unpaired electron and 78% of the atoms' spin on one Pb and three O, it has 3 O at 1.56 Å, where Ti had 6 O at 1.86 to 2.11 Å (of which 3 O are now 2.92 to 2.99 Å away), and lies 0.9 Å off the site, and one Pb atom has moved 0.7 Å towards the defect's site.", "No run was made at a positive charge, since the search stops where PBEsol shows no level of the defect's own for more holes, so such a state isn't ruled out.", "This Be has no valence electron left to give once the defect's charge is −2, so at 0 the further holes are on the host's atoms."]}, "run_times": ["HSE06 single point, with a search for lower states, in our DFT code, 2 runs (60 atoms): 232 to 247 s each on 8 vCPUs (AMD EPYC).", "HSE06 relaxation, with a search for lower states, in our DFT code, 8 runs (60 atoms): 218 to 4,377 s each on 8 vCPUs (AMD EPYC, Intel Xeon).", "HSE06 band edges of the host in our DFT code (10 atoms): 26 s on 16 vCPUs (AMD EPYC).", "HSE06 relaxation of the host's own cell in our DFT code (10 atoms): 149 s on 8 vCPUs (Intel Xeon).", "HSE06 band edges of the host in our DFT code (10 atoms): 80 s on 8 vCPUs (Intel Xeon).", "DD-RSH-CAM single point, with a search for lower states, in our DFT code, 2 runs (60 atoms): 418 to 562 s each on 8 vCPUs (AMD EPYC).", "DD-RSH-CAM relaxation, with a search for lower states, in our DFT code, 6 runs (60 atoms): 348 to 2,523 s each on 8 vCPUs (AMD EPYC).", "DD-RSH-CAM band edges of the host in our DFT code (10 atoms): 46 s on 16 vCPUs (AMD EPYC).", "DD-RSH-CAM relaxation of the host's own cell in our DFT code (10 atoms): 126 s on 8 vCPUs (AMD EPYC).", "DD-RSH-CAM band edges of the host in our DFT code (10 atoms): 94 s on 8 vCPUs (AMD EPYC).", "HSE06 single point of a reference in our DFT code, 2 runs (2 atoms): 10 to 37 s each on 8 vCPUs (AMD EPYC).", "r²SCAN single point, with a search for lower states, in our DFT code, 3 runs (60 atoms): 42 to 129 s each on 8 vCPUs (AMD EPYC, Intel Xeon).", "r²SCAN single point of a reference in our DFT code, 2 runs (2 atoms): 3 to 6 s each on 8 vCPUs (AMD EPYC)."]}